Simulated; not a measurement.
{"formula": "AgGaS2", "space_group": "I-42d", "property": "point defect", "of": {"defect": "F on S's site"}, "method": {"name": "HSE06 supercell at one k-point, with the atoms relaxed from where r²SCAN left them after a search in PBEsol, and corrected for its size, with r²SCAN's changes of energy in a larger supercell of 96 atoms", "program": "VASP 6.6.1, with our DFT code for the band gap and the permittivities, and pydefect 0.10.1 for the correction", "known_error": "Twenty donors' levels were 0.13 eV from measured ones on average, but the eight deeper than 0.1 eV were 0.3 off and the worst 1.2; those tests had no larger supercell and no relaxation in the hybrid."}, "notes": ["Only the nearest neighbours are listed, so longer bonds may be left out.", "The remaining notes are on the crystal's structure and ground state.", "r²SCAN puts Cu's and Ag's filled d levels too high, so such a compound's gap is typically 0.6 to 1.1 eV too narrow, and can close."], "structure": {"cell": {"a": 5.756, "c": 10.392}, "sites": [["Ag", "4a", 0, 0, 0], ["Ga", "4b", 0, 0, 0.5], ["S", "8d", 0.2893, 0.25, 0.125]], "relaxed_in": "r²SCAN", "starting_structure": "a calculated one from the Materials Project"}, "values": {"host_band_gap_eV": 2.28, "stable_charges": [1, -1], "transition_levels": [{"charges": "+1/-1", "above_valence_band_eV": 1.84, "below_conduction_band_eV": 0.44}]}, "ground_state": {"method": "r²SCAN", "program": "our DFT code", "energy_above_hull_meV_per_atom": 0, "magnetic_order": "none"}, "notes_on_the_results": {"notes": ["Charges from +1 to −1 were calculated, in a supercell of 48 atoms whose images lie 10.5 Å apart. There, at one mean-value k-point, away from Γ, VASP relaxed 28 defect structures with PBEsol, and then, with r²SCAN, the best at each charge that the defect held. A relaxation stops, often at its first step in the second functional, once it is predicted to gain under 4 meV more in the first or 8 meV in the second, and that gain is counted. One that runs out of steps may have up to 50 meV left. The size correction (after Kumagai and Oba) uses a static permittivity of 9.0 to 9.1 by axis. Each of two sites of S had its own search through the charges. The numbers here are for the site S, on which the defect costs least in r²SCAN, to within 0.05 eV, at a charge of −1.", "VASP then relaxed the perfect cell and four of the defect's structures in HSE06, on the same lattice. The perfect cell's atoms moved by up to 0.01 Å, which gained 0.01 eV, and the defect's structures were given the same moves beforehand. The valence-band top is the perfect cell's highest level, moved by r²SCAN's step from its k-point to the true top. The gap of 2.28 eV is HSE06's by our DFT code on r²SCAN's structure, plus the 0.03 eV by which relaxing widened it at the cell's k-point.", "With r²SCAN, VASP also relaxed the states that are stable or nearly so in a larger supercell, of 96 atoms whose images lie 13.2 Å apart, and corrected them likewise. That changed their energies by +0.03 eV at +1, +0.02 eV at 0 and −0.01 eV at −1. HSE06 wasn't run in that cell, and its energies at those charges are given the same changes.", "As the Fermi level rises through the gap, the defect's charge goes from +1 to −1. (+1/−1) lies 1.84 eV above the valence-band top and 0.44 eV below the conduction-band bottom. It takes more than one electron at once (negative U), and there the charge 0 lies 0.35 eV higher.", "Counting from the valence-band top, the study from r²SCAN's energies, in HSE06's gap of 2.25 eV on r²SCAN's structure, has (+1/−1) at 1.65 eV.", "At a charge of +1, it has 2 Ga at 1.99 Å, where S had 2 Ga at 2.28 Å and 2 Ag at 2.56 Å (of which 2 Ag are now 3.63 to 3.69 Å away), and lies 0.8 Å off the site. At a charge of −1, it has 1 Ga at 1.81 Å and 2 Ag at 2.45 to 2.68 Å, where S had 2 Ga at 2.28 Å and 2 Ag at 2.56 Å (of which 1 Ga is now 2.87 Å away), and lies 1.1 Å off the site, and 2 Ag atoms have moved 0.7 to 1.0 Å towards the defect's site.", "The defect's own relaxation in HSE06 gained 0.02 eV at +1, 0.09 eV at 0 and 0.01 eV at −1.", "The following capture's numbers are only for information, and aren't settled, since one of its two states isn't counted as stable. At a charge of −1 the defect can capture a hole from the valence-band top, which frees 1.49 eV. The atoms then move, by 16.0 amu^½ Å in mass-weighted distance, and give 0.75 eV to phonons, so the emission peaks at 0.74 eV. Of that relaxation, 0.09 eV is the correction for the cell's size, mostly for the ions' polarisation beyond it. The motion and its forces are only those within the cell. By the forces that set off that motion, the phonons' mean energy is 20 meV, and so the Huang–Rhys factor is 38. That makes the band 0.29 eV wide at half its height in the cold, and 0.47 eV at 300 K. The two states' parabolas cross 0.18 eV up, which is the classical barrier to capture without light. Any error in HSE06's gap passes into these energies. This capture is at the level (0/−1), 1.49 eV above the valence-band top and 0.79 eV below the conduction-band bottom. That isn't among the levels above, since the state at a charge of 0 misses being stable by 0.35 eV where it comes nearest. In that state, with one unpaired electron and 48% of the atoms' spin on one Ga, it has 1 Ga at 1.82 Å, where S had 2 Ga at 2.28 Å and 2 Ag at 2.56 Å (of which 2 Ag are now 2.90 to 3.04 Å away and 1 Ga is now 2.59 Å away), and lies 0.6 Å off the site.", "The levels on the other site are only for information, and are from r²SCAN's energies in the first supercell, counted from HSE06's valence-band top. On S it costs as much in mid-gap, and has (+1/−1) at 1.71 eV.", "The remaining notes are on the crystal's structure and ground state.", "The crystal's relaxation began in space group Cc with 8 atoms in the primitive cell, and ended within 0.03 Å of the higher symmetry of space group I-42d."]}, "run_times": {"this_property": ["Our DFT code, r²SCAN single point, 2 runs (8 atoms): 5 s (60 k-points) and 11 s (245 k-points) on 4 vCPUs (AMD EPYC).", "Our DFT code, HSE06 single point with band energies (8 atoms, 60 k-points, bands at 5 k-points): 75 s on 16 vCPUs (AMD EPYC).", "Our DFT code, r²SCAN single point with band energies (8 atoms, 5×5×5 k-mesh, bands at 4 k-points): 12 s on 4 vCPUs (AMD EPYC).", "Our DFT code, r²SCAN DFPT Γ-point phonons, permittivity and Born charges with their ground state (8 atoms, 100 k-points, further k-points of its own for the field's response): 51 s on 16 vCPUs (AMD EPYC).", "pydefect, finite-size charge corrections, 35 runs: 2 to 4 s each on 4 vCPUs, summing to 84 s.", "Its runs, timed or not, include those on the perfect crystal, and the semilocal search for the defect's structures."]}}